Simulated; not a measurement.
{"formula": "SmBi2O4Br", "space_group": "P4/mmm", "property": "Bader charges", "method": {"name": "r²SCAN, with Bader's analysis of the density", "program": "our DFT code", "known_error": "In our tests on ten compounds of lanthanides with 4f in the core, our DFT code's charge on the lanthanide was 0.03 to 0.08 e higher than VASP's, and no other element's differed by more."}, "notes": ["A Bader charge is not an oxidation state: in a salt it's usually smaller, and in an alloy it also counts how the atoms share the space.", "Our own script averages the atoms' charges, and gives any maximum of the density on a bond between two like atoms of a non-metal or metalloid to those atoms.", "The values leave out spin–orbit coupling.", "The remaining notes are on the crystal's structure and ground state.", "Sm is calculated as trivalent, with its 4f electrons held in the core, so their moment and levels are left out. Its PAW file is pslibrary's, regenerated with an added f projector that was set by agreement with VASP.", "Sm's empty 4f level may really lie below the conduction band, and narrow the gap.", "The gap in r²SCAN is typically 20 to 30% too narrow, by our tests.", "With spin–orbit coupling a gap in r²SCAN is usually too narrow, so it needn't be nearer the real one than the gap without.", "The ground state's values with spin–orbit coupling are our DFT code's without it, plus the changes that VASP finds in r²SCAN, since our DFT code can't add it with our PAW files that hold 4f electrons in the core."], "caution": "The crystal's structure or ground state is in some doubt; see the notes after the results.", "values": {"mean_charges_e": {"Sm": 2.25, "Bi": 1.87, "O": -1.31, "Br": -0.72}, "mean_basin_volumes_Å3": {"Sm": 14.7, "Bi": 20.4, "O": 13.5, "Br": 33.3}}, "structure": {"cell": {"a": 3.919, "c": 9.304}, "sites": [["Sm", "1a", 0, 0, 0], ["Bi", "2h", 0.5, 0.5, 0.2703], ["O", "4i", 0, 0.5, 0.1538], ["Br", "1b", 0, 0, 0.5]], "relaxed_in": "r²SCAN", "starting_structure": "a measured one from the Crystallography Open Database"}, "ground_state": {"method": "r²SCAN", "program": "our DFT code", "energy_above_hull_meV_per_atom": 0, "magnetic_order_without_4f_moments": "none"}, "notes_on_the_results": {"notes": ["The remaining notes are on the crystal's structure and ground state.", "The ground state's band edges weren't searched for again with spin–orbit coupling, so its gap with that may be too wide."]}, "run_times": {"this_property": ["Our DFT code, r²SCAN single point with Bader charges (8 atoms, 256 k-points): 10 s on 4 vCPUs (AMD EPYC)."]}}